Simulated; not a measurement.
{"formula": "AlSn4Se6", "space_group": "P1", "property": "Mössbauer parameters", "of": {"nucleus": "119Sn"}, "method": {"name": "r²SCAN+rVV10", "program": "dft", "known_error": "In our tests its isomer shifts missed 27 measured ones by 0.12 mm/s on average, and its splittings were typically a quarter off, and too large for tin(II)."}, "notes": ["The parameters are for atoms at rest. Velocities are for the γ ray of 23.87 keV. The splitting has the sign of eQVzz, for the excited level's tabulated quadrupole moment Q of −132 mb (Stone, IAEA, INDC(NDS)-0833, 2021). A site's number counts its element's sites in the structure's order.", "The isomer shift is against CaSnO₃ or SnO₂, from the density at the nucleus by a straight line that is fitted to the measured shifts of 27 sites. How well it ranks similar crystals hasn't been tested.", "Spin–orbit coupling is left out, which can move the gradients at and beside Sn. In our tests it moved some heavy elements' by next to nothing, and Bi's in Bi₂Se₃ by over half."], "caution": "The crystal's structure or ground state is in some doubt; see the notes after the results.", "values": {"sites": {"Sn1": {"isomer_shift_mm_per_s": 3.52, "quadrupole_splitting_mm_per_s": 0.79, "Vzz_1e21_V_per_m2": -8.95, "asymmetry": 0.61, "Vzz_axis": "at 22° to its shortest bond (to Se)"}, "Sn2": {"isomer_shift_mm_per_s": 3.35, "quadrupole_splitting_mm_per_s": 0.79, "Vzz_1e21_V_per_m2": -9.11, "asymmetry": 0.51, "Vzz_axis": "at 35° to its shortest bond (to Se)"}, "Sn3": {"isomer_shift_mm_per_s": 3.35, "quadrupole_splitting_mm_per_s": 1.16, "Vzz_1e21_V_per_m2": -12.9, "asymmetry": 0.74, "Vzz_axis": "at 33° to its shortest bond (to Se)"}, "Sn4": {"isomer_shift_mm_per_s": 3.41, "quadrupole_splitting_mm_per_s": 1.26, "Vzz_1e21_V_per_m2": -14.6, "asymmetry": 0.49, "Vzz_axis": "at 28° to its shortest bond (to Se)"}, "Sn5": {"isomer_shift_mm_per_s": 3.75, "quadrupole_splitting_mm_per_s": -0.57, "Vzz_1e21_V_per_m2": 6.86, "asymmetry": 0.09, "Vzz_axis": "at 82° to its shortest bond (to Se)"}, "Sn6": {"isomer_shift_mm_per_s": 1.69, "quadrupole_splitting_mm_per_s": -0.58, "Vzz_1e21_V_per_m2": 6.74, "asymmetry": 0.54, "Vzz_axis": "at 73° to its shortest bond (to Se)"}, "Sn7": {"isomer_shift_mm_per_s": 3.35, "quadrupole_splitting_mm_per_s": 1.36, "Vzz_1e21_V_per_m2": -15.2, "asymmetry": 0.69, "Vzz_axis": "at 33° to its shortest bond (to Se)"}, "Sn8": {"isomer_shift_mm_per_s": 3.55, "quadrupole_splitting_mm_per_s": 0.65, "Vzz_1e21_V_per_m2": -7.19, "asymmetry": 0.73, "Vzz_axis": "at 47° to its shortest bond (to Se)"}}, "mean_isomer_shift_mm_per_s": 3.25}, "structure": {"cell": {"a": 7.156, "b": 9.18, "c": 11.856, "alpha": 77.67, "beta": 74.06, "gamma": 64.78}, "sites": [["Al", "1a", 0, 0, 0], ["Al", "1a", 0.4773, 0.5372, 0.5078], ["Sn", "1a", 0.0597, 0.5085, 0.4183], ["Sn", "1a", 0.1219, 0.7243, 0.7527], ["Sn", "1a", 0.4033, 0.393, 0.1041], ["Sn", "1a", 0.5072, 0.0178, 0.5462], ["Sn", "1a", 0.5255, 0.8532, 0.2652], ["Sn", "1a", 0.5485, 0.959, 0.9212], ["Sn", "1a", 0.7775, 0.3629, 0.7977], ["Sn", "1a", 0.8709, 0.1909, 0.3197], ["Se", "1a", 0.072, 0.0602, 0.7924], ["Se", "1a", 0.1975, 0.4617, 0.6228], ["Se", "1a", 0.2826, 0.1917, 0.2792], ["Se", "1a", 0.3154, 0.8266, 0.063], ["Se", "1a", 0.3032, 0.8249, 0.5345], ["Se", "1a", 0.426, 0.2667, 0.8993], ["Se", "1a", 0.5623, 0.5058, 0.3047], ["Se", "1a", 0.7119, 0.8178, 0.7318], ["Se", "1a", 0.796, 0.355, 0.566], ["Se", "1a", 0.8263, 0.8451, 0.3801], ["Se", "1a", 0.8358, 0.8093, 0.0463], ["Se", "1a", 0.8358, 0.2488, 0.0848]], "relaxed_in": "r²SCAN+rVV10", "starting_structure": "a calculated one from the Alexandria database"}, "ground_state": {"method": "r²SCAN+rVV10", "program": "dft", "energy_above_hull_meV_per_atom": 100, "magnetic_order": "none"}, "notes_on_the_results": {"notes": ["By Löwdin's projections, Sn3's valence shell holds 1.82 s and 1.78 p electrons, of which the p orbital along the axis of Vzz holds 0.71 electrons, and the two across it 0.54 each on average; Sn4's valence shell holds 1.84 s and 1.76 p electrons, of which the p orbital along the axis of Vzz holds 0.70 electrons, and the two across it 0.53 each on average; Sn7's valence shell holds 1.83 s and 1.77 p electrons, of which the p orbital along the axis of Vzz holds 0.71 electrons, and the two across it 0.53 each on average. These counts move charge from anions to cations, so they compare only between sites with like neighbours, and to about 0.03 electron. In our tests an imbalance of under 0.2 electron followed the gradient poorly. In a few test crystals an s electron was worth about +3.6 mm/s of shift, and a p electron −0.4.", "The remaining notes are on the crystal's structure and ground state.", "In r²SCAN+rVV10, a gap as narrow as this crystal's is often half the real one, or less."]}, "run_times": {"this_property": ["r²SCAN+rVV10 single point with electric field gradients (22 atoms, 72 k-points): 57 s on 16 vCPUs (AMD EPYC).", "r²SCAN+rVV10 single point (22 atoms, 72 k-points): 90 s on 16 vCPUs (AMD EPYC).", "Together these used 39 vCPU-minutes."]}}